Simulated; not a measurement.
{"material": "amorphous Hf₁₈Ti₇Te₇₅ oxide", "family": "optical oxide films and glasses", "design": {"base": "Te", "second": "Ti", "second_percent": 7, "third": "Hf", "third_percent": 18, "fourth": null, "fourth_percent": 0}, "nominal_atomic_percent": {"Hf": 6.0, "O": 66.67, "Te": 25.0, "Ti": 2.33}, "method": "One cell of this glass, which learned potentials quenched from the melt and DFT then relaxed. One cell's values scatter about the glass's. Springs kept the hot anions from pairing. So fast a quench leaves more disorder than a real glass has, and the composition may really crystallise or unmix. VASP then calculated the cells in r²SCAN+rVV10 at one k-point, without spin. A learned potential proposes how the ions follow a strain or a field, and directions in which it slides are pinned. That can leave one cell's modulus a fifth too high. The moduli are Voigt's averages, an upper bound. Neighbours are counted within 1.32 times the cation's usual distance to its three nearest anions, and their means are over the cations. The mean bond length averages each kind of bond's median. The formation energy is from the elements' crystals and molecules, with no correction. The electrons' responses are plain r²SCAN's. The spectrum is of independent electrons on a finer mesh, with the empty bands raised by HSE06's shift. Tauc's line is fitted where α is 30,000 to 200,000 per cm, and no gap is given where it ends well below the cells' lowest transitions. The index is at 633 nm, from ε∞ in a finite field, with that spectrum's dispersion.", "check_against_measurements": {"summary": "Against measurements on dense films and bulk glasses of oxides and oxynitrides, this method's mean error, and its root-mean-square error in a change, were: density 1% low and 5% (45 cases); Young's modulus 18% low and 21% (29 cases); index 1% high and 3% (34 cases); dielectric constant κ 3% low and 37% (76 cases); Tauc gap 13% low and 23% (31 cases, and 1 with no value). Over amorphous materials of all sorts, they were 1% high and 2% for 50 bond lengths, and 1% high and 13% for 53 coordination numbers. No formation energy or thermal conductivity was compared.", "properties": {"density": {"bar": "met", "least_change_taken_as_resolved": "12%"}, "Young's modulus": {"bar": "missed, with an error in a change of 21% (23% among films), against a bar of 11% and 64% for predicting no change", "least_change_taken_as_resolved": "26%"}, "refractive index": {"bar": "missed, with an error in a change of 4.1% among films, against a bar of 3.5% and 19% for predicting no change", "least_change_taken_as_resolved": "7%"}, "dielectric constant κ": {"bar": "missed, with an error in a change of 37% (45% among films), against a bar of 15% and 90% for predicting no change", "least_change_taken_as_resolved": "57%"}, "Tauc gap": {"bar": "missed, with an error in a change of 23%, against a bar of 9% and 39% for predicting no change", "least_change_taken_as_resolved": "26%"}, "mean bond length": {"bar": "missed, with an error in a change of 2.7% among films, against a bar of 2% and 22% for predicting no change", "least_change_taken_as_resolved": "4%"}, "mean coordination number": {"bar": "missed, with an error in a change of 13% (15% among films), against a bar of 10% and 69% for predicting no change", "least_change_taken_as_resolved": "17%"}}}, "atoms_in_the_cell": {"Hf": 6, "O": 66, "Te": 25, "Ti": 2}, "density_g_per_cm3": 5.915, "youngs_modulus_gpa": 54.393, "mean_coordination": 4.364, "mean_bond_length_angstrom": 1.985, "formation_energy_ev_per_atom": -1.682, "bulk_modulus_gpa": 36.111, "shear_modulus_gpa": 21.775, "failures": [], "structure_from_the_learned_potential": {"cubic_cell_side_angstrom": 11.391, "positions_angstrom": {"Hf": [[2.153, 0.358, 0.635], [5.091, 5.756, 6.296], [6.653, 6.881, 2.153], [8.297, 3.511, 7.584], [8.574, 6.249, 5.562], [8.677, 6.266, 9.501]], "O": [[10.717, 5.913, 9.573], [1.234, 2.434, 0.964], [2.558, 6.752, 8.333], [7.556, 1.761, 6.661], [4.198, 8.409, 9.904], [8.636, 4.136, 9.787], [4.719, 4.196, 10.838], [1.424, 9.076, 9.29], [0.587, 0.282, 2.019], [8.147, 5.763, 0.845], [7.885, 1.844, 11.141], [3.609, 10.837, 6.045], [2.361, 8.675, 4.087], [6.522, 3.015, 9.021], [6.371, 4.154, 6.851], [6.592, 6.445, 5.308], [10.101, 3.649, 0.689], [6.004, 0.389, 1.334], [6.684, 5.707, 9.903], [5.943, 5.141, 2.604], [10.405, 6.957, 1.705], [10.019, 8.805, 7.967], [4.097, 1.958, 9.315], [3.065, 1.92, 4.8], [4.147, 4.431, 5.037], [2.943, 10.502, 2.266], [8.336, 6.229, 3.408], [0.609, 7.832, 6.703], [10.537, 10.386, 10.014], [1.438, 4.142, 5.735], [10.335, 1.161, 0.121], [10.918, 1.663, 6.081], [5.249, 6.971, 7.921], [7.478, 10.409, 10.939], [9.18, 10.84, 6.657], [3.59, 1.502, 1.464], [5.588, 11.235, 8.367], [5.168, 2.88, 2.622], [9.219, 1.952, 8.672], [7.829, 8.592, 2.177], [0.831, 10.76, 7.031], [9.041, 8.168, 5.526], [10.557, 5.768, 5.142], [8.708, 4.02, 5.595], [6.619, 10.713, 5.614], [8.11, 3.473, 2.556], [5.747, 7.404, 0.408], [10.163, 9.589, 1.07], [1.942, 1.621, 7.363], [4.945, 7.86, 2.868], [6.719, 1.498, 3.961], [2.995, 4.52, 1.403], [1.412, 9.777, 0.377], [7.244, 8.96, 7.959], [3.867, 10.967, 10.89], [4.083, 4.485, 7.965], [2.013, 4.875, 10.348], [8.737, 8.194, 10.029], [3.924, 7.292, 5.567], [11.383, 3.159, 9.688], [10.512, 3.993, 7.322], [2.039, 6.029, 3.339], [1.195, 11.157, 4.474], [2.957, 7.315, 0.692], [8.467, 5.813, 7.612], [1.801, 0.843, 10.079]], "Te": [[1.282, 9.987, 3.016], [10.441, 9.314, 6.188], [0.557, 4.717, 8.784], [10.776, 3.889, 5.371], [0.033, 8.94, 10.807], [7.883, 0.275, 0.823], [9.383, 5.048, 2.132], [4.211, 6.456, 9.375], [8.093, 0.568, 5.353], [2.983, 3.42, 11.194], [4.904, 0.992, 2.808], [2.073, 8.514, 7.62], [6.685, 4.009, 10.77], [1.773, 6.014, 1.541], [4.219, 8.719, 4.405], [0.129, 1.04, 7.767], [10.941, 2.043, 1.684], [2.598, 3.734, 4.273], [5.774, 9.835, 7.165], [3.375, 0.17, 9.158], [8.702, 9.88, 9.09], [5.05, 2.861, 7.718], [4.348, 8.682, 0.42], [6.573, 3.671, 3.711], [9.672, 8.506, 2.524]], "Ti": [[2.276, 0.484, 5.799], [9.635, 2.527, 10.298]]}}, "structure_relaxed_by_dft": {"cubic_cell_side_angstrom": 11.496, "positions_angstrom": {"Hf": [[2.198, 0.404, 0.632], [5.168, 5.781, 6.372], [6.72, 6.873, 2.21], [8.391, 3.564, 7.632], [8.666, 6.318, 5.587], [8.774, 6.331, 9.518]], "O": [[10.818, 5.979, 9.604], [1.275, 2.493, 1.007], [2.511, 6.908, 8.513], [7.724, 1.815, 6.678], [4.257, 8.469, 10.043], [8.733, 4.209, 9.853], [4.805, 4.275, 10.934], [1.408, 9.289, 9.352], [0.605, 0.298, 2.029], [8.08, 5.662, 0.935], [8.021, 1.848, 11.21], [3.597, 11.006, 6.048], [2.474, 8.724, 4.015], [6.599, 3.059, 9.091], [6.464, 4.189, 6.935], [6.678, 6.53, 5.437], [10.163, 3.715, 0.694], [6.117, 0.528, 1.335], [6.788, 5.769, 9.95], [6.005, 5.19, 2.87], [10.378, 6.772, 1.503], [10.059, 8.918, 8.058], [4.149, 2.039, 9.404], [2.917, 1.945, 4.748], [4.217, 4.3, 5.266], [2.956, 10.627, 2.239], [8.464, 6.324, 3.453], [0.573, 7.943, 6.846], [10.548, 10.42, 10.181], [1.471, 4.211, 5.807], [10.52, 1.232, 0.069], [11.173, 1.684, 6.156], [5.173, 7.083, 7.942], [7.562, 10.524, 11.088], [9.251, 10.949, 6.722], [3.661, 1.526, 1.496], [5.641, 11.412, 8.431], [5.196, 2.891, 2.77], [9.316, 2.034, 8.756], [7.96, 8.543, 2.109], [0.844, 10.863, 7.085], [9.099, 8.25, 5.635], [10.688, 5.86, 5.254], [8.831, 4.1, 5.641], [6.693, 10.84, 5.744], [8.085, 3.41, 2.572], [5.72, 7.333, 0.473], [10.375, 9.454, 1.148], [2.021, 1.577, 7.467], [5.084, 7.979, 2.93], [6.789, 1.447, 4.042], [3.044, 4.697, 1.342], [1.391, 9.976, 0.325], [7.242, 9.082, 8.101], [3.896, 11.139, 10.994], [4.197, 4.553, 8.065], [2.097, 4.892, 10.364], [8.763, 8.25, 10.105], [3.916, 7.138, 5.459], [11.485, 3.254, 9.784], [10.629, 4.047, 7.381], [1.66, 6.141, 3.158], [1.206, 11.124, 4.49], [2.918, 7.531, 0.778], [8.563, 5.859, 7.647], [1.842, 0.924, 10.183]], "Te": [[1.345, 10.027, 2.995], [10.469, 9.416, 6.276], [0.545, 4.766, 8.836], [10.907, 4.0, 5.438], [0.065, 9.037, 10.923], [7.972, 0.321, 0.818], [9.419, 4.947, 2.114], [4.199, 6.557, 9.432], [8.152, 0.561, 5.397], [3.079, 3.522, 11.297], [4.956, 0.997, 2.8], [2.033, 8.653, 7.716], [6.77, 4.084, 10.82], [1.699, 6.091, 1.359], [4.284, 8.679, 4.492], [0.202, 1.041, 7.837], [11.102, 2.009, 1.68], [2.659, 3.791, 4.384], [5.819, 9.985, 7.279], [3.412, 0.251, 9.272], [8.764, 9.948, 9.226], [5.12, 2.913, 7.812], [4.43, 8.7, 0.45], [6.651, 3.626, 3.819], [9.776, 8.285, 2.497]], "Ti": [[2.227, 0.477, 5.807], [9.736, 2.58, 10.38]]}}, "run_times": ["melt and quench on the learned potential PET-MAD-S 1.6, 6 runs (99 to 102 atoms): 8,235 to 8,719 s each on 4 vCPUs (AMD EPYC).", "r²SCAN+rVV10 relaxation in VASP, 6 runs (99 to 102 atoms): 413 to 1,241 s each on 16 vCPUs (AMD EPYC, Intel Xeon).", "r²SCAN response to a field in VASP, 4 runs (99 to 102 atoms): 848 to 2,284 s each on 16 vCPUs (AMD EPYC, Intel Xeon).", "r²SCAN+rVV10 force constants in VASP, 4 runs (99 to 102 atoms): 560 to 767 s each on 16 vCPUs (AMD EPYC).", "r²SCAN+rVV10 elastic constants in VASP, 6 runs (99 to 102 atoms): 886 to 2,101 s each on 16 vCPUs (AMD EPYC, Intel Xeon).", "HSE06 levels in VASP, 4 runs (99 to 102 atoms): 251 to 282 s each on 16 vCPUs (AMD EPYC, Intel Xeon).", "r²SCAN optical spectrum in VASP, 4 runs (99 to 102 atoms): 732 to 1,083 s each on 16 vCPUs (AMD EPYC, Intel Xeon)."]}